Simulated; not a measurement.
{"formula": "ZrS2", "space_group": "P6_3mc", "property": "lattice thermal conductivity", "of": {"temperature_K": 300}, "method": {"name": "the phonons' Boltzmann equation with three-phonon, four-phonon and isotope scattering, and wave-like tunnelling between branches, on forces from r²SCAN+rVV10", "program": "The DFT code, phono3py 4.13 and FourPhonon 1.3, with our own scripts for the force constants", "known_error": "In our test of r²SCAN+rVV10 near 300 K on 14 crystals of layers or chains, and none of molecules, it was typically a factor of 1.4 from the measured value, and mostly too high."}, "notes": ["The conductivity is a mean over directions, for the perfect lattice as it is at 0 K, whether or not that survives to this temperature.", "The force constants were fitted to the forces in 124 randomly displaced supercells, with Born charges found by perturbation theory with r²SCAN.", "Across weak bonds the value is the least sure: in three layered crystals, other random supercells moved it by 11 to 24%, and the ratio of the best direction to the worst by up to 37%.", "The strongest bonds set the cubic forces' share, which says little of a loosely held atom.", "The carriers' medians are weighted by the heat that each mode carries, and that of the free path needn't be the product of the other two. These medians follow whichever modes still carry the heat, so more scattering can raise them.", "The carriers' speed along a direction is only its part that way, and the figures that name no direction are of the mean.", "Branches are counted from the lowest at each wavevector.", "The phonons' mesh has 1,805 wavevectors, and a listed mode's share of the heat is that of all its equivalent wavevectors together. The modes nearest Γ also stand for the longer waves that the mesh misses, so their shares, and those of the lowest frequencies, depend on the mesh.", "Tunnelling between branches is in the conductivity, and is left out of the shares of the heat and of the medians.", "The grains' walls are taken to scatter every phonon. The values by axis within one grain have the bulk crystal's tunnelling.", "An element's sites are numbered in the order in which the structure lists them.", "Wavevectors q are in the reciprocal axes of the conventional cell.", "The remaining notes are on the crystal's structure and ground state.", "The gap in r²SCAN+rVV10 is typically 20 to 30% too narrow, by our tests."], "caution": "Some of these results are doubtful; see the notes after them.", "values": {"conductivity_W_per_m_K": 11, "conductivity_by_axis_W_per_m_K": {"a": 15, "b": 15, "c": 2.3}, "isotopically_pure_conductivity_W_per_m_K": 11, "conductivity_in_100_nm_grains_W_per_m_K": 5.9, "conductivity_by_axis_within_one_100_nm_grain_W_per_m_K": {"a": 8.2, "b": 8.2, "c": 1.3}, "frequency_below_which_heat_is_carried_in_100_nm_grains_cm-1": {"50%": 87, "90%": 167}, "percent_of_heat_by_the_lowest_three_branches_in_100_nm_grains": 32, "lattice_thermal_diffusivity_mm2_per_s": 6.6, "isochoric_heat_capacity_MJ_per_m3_K": 1.62, "heat_carriers": {"median_free_path_nm": 65, "median_speed_km_per_s": 3.8, "median_lifetime_ps": 18, "percent_of_heat_capacity_that_carries_half_the_heat": 1.4}, "heat_carriers_along_the_best_direction": {"median_speed_km_per_s": 3.3, "median_lifetime_ps": 16, "percent_of_heat_capacity_that_carries_half_the_heat": 0.74}, "heat_carriers_along_the_worst_direction": {"median_speed_km_per_s": 1.8, "median_lifetime_ps": 28, "percent_of_heat_capacity_that_carries_half_the_heat": 0.31}, "frequency_below_which_heat_is_carried_cm-1": {"50%": 53, "90%": 150}, "percent_of_heat_by_frequency_cm-1": {"0 to 40": 41, "40 to 60": 13, "60 to 80": 9, "80 to 100": 10, "100 to 120": 7, "120 to 140": 7, "140 to 160": 5, "160 to 180": 3, "over 180": 4}, "percent_of_heat_by_branch": {"1": 11, "2": 15, "3": 10, "4": 22, "5": 22, "6": 15, "7 to 18": 4}, "modes_that_carry_the_most_heat": [{"branch": 4, "at": "q = (1/19, 0, 1/5)", "equivalent_wavevectors": 12, "frequency_cm-1": 36, "speed_km_per_s": 5.8, "lifetime_ps": 79, "percent_of_heat": 8.0}, {"branch": 4, "at": "q = (1/19, 0, 0)", "equivalent_wavevectors": 6, "frequency_cm-1": 34, "speed_km_per_s": 6.1, "lifetime_ps": 97, "percent_of_heat": 5.8}, {"branch": 2, "at": "q = (1/19, 0, 1/5)", "equivalent_wavevectors": 12, "frequency_cm-1": 23, "speed_km_per_s": 3.6, "lifetime_ps": 130, "percent_of_heat": 5.1}, {"branch": 2, "at": "q = (1/19, 0, 0)", "equivalent_wavevectors": 6, "frequency_cm-1": 22, "speed_km_per_s": 3.8, "lifetime_ps": 200, "percent_of_heat": 4.6}, {"branch": 5, "at": "q = (1/19, 0, 2/5)", "equivalent_wavevectors": 12, "frequency_cm-1": 39, "speed_km_per_s": 4.5, "lifetime_ps": 42, "percent_of_heat": 2.2}, {"branch": 1, "at": "q = (1/19, 0, 2/5)", "equivalent_wavevectors": 12, "frequency_cm-1": 25, "speed_km_per_s": 3.1, "lifetime_ps": 69, "percent_of_heat": 1.8}, {"branch": 5, "at": "q = (1/19, 1/19, 1/5)", "equivalent_wavevectors": 12, "frequency_cm-1": 59, "speed_km_per_s": 5.7, "lifetime_ps": 19, "percent_of_heat": 1.5}, {"branch": 5, "at": "q = (1/19, 0, 1/5)", "equivalent_wavevectors": 12, "frequency_cm-1": 40, "speed_km_per_s": 4.8, "lifetime_ps": 28, "percent_of_heat": 1.4}], "heat_capacity_weighted_anharmonic_linewidth_percent_of_frequency": 4.7, "cubic_forces_at_classical_thermal_displacements_percent_of_harmonic": 17, "four_phonon_percent_of_heat_carrying_phonons_scattering": 8, "tunnelling_percent_of_conductivity": 1}, "measured": ["Measured on ZrS2 (P-3m1): thermal conductivity 2.22 W/(m K)."], "structure": {"cell": {"a": 3.677, "c": 11.854}, "sites": [["Zr", "2b", "1/3", "2/3", 0], ["S", "2a", 0, 0, 0.1216], ["S", "2b", "1/3", "2/3", 0.3785]], "relaxed_in": "r²SCAN+rVV10", "starting_structure": "a calculated one from the Open Quantum Materials Database"}, "ground_state": {"method": "r²SCAN+rVV10", "program": "dft", "energy_above_hull_meV_per_atom": 0, "magnetic_order": "none"}, "notes_on_the_results": {"notes": ["The conductivity would be 12% higher without four-phonon scattering, and 6% lower in the relaxation-time approximation.", "Our own correction for the longest sound waves, which phono3py's mesh samples poorly, gives 10% of the conductivity.", "By the fitted force constants, the lowest optical mode at Γ is 23 cm⁻¹, moving the atoms mostly perpendicular to c, with 61% of its kinetic energy on Zr and 39% on S (19% on S2 and 19% on S1); and the lowest mode of the waves that double the cell, at A, is 17 cm⁻¹, moving the atoms mostly perpendicular to c, with 60% of its kinetic energy on Zr and 40% on S (20% on S2 and 20% on S1). Under 40 cm⁻¹ the fit can be off by tens of cm⁻¹, and can hide a weak instability.", "At 300 K its phonons are strongly damped. Heat then also shifts their frequencies, which is left out, and can change the value by a third or more.", "A separate calculation of its harmonic spectrum, by frozen waves, found no imaginary mode at its own wavevectors."]}, "run_times": {"this_property": ["Drawing of randomly displaced supercells: 1 s on 4 vCPUs (AMD EPYC).", "r²SCAN+rVV10 single point, 98 runs: from 6 s (30 atoms, 12 k-points) to 16 s (30 atoms, 20 k-points) on 16 vCPUs (AMD EPYC), summing to 15 min.", "r²SCAN+rVV10 single point, 30 runs (18 atoms): from 9 s to 16 s (both of those: 18 k-points) on 4 vCPUs (AMD EPYC), summing to 6.4 min.", "r²SCAN DFPT permittivity and Born charges with their ground state (6 atoms, 192 k-points, 576-point k-mesh for the density and further k-points of its own for the field's response): 50 s on 4 vCPUs (AMD EPYC).", "phono3py and FourPhonon, phonon Boltzmann transport with three-phonon scattering and randomly sampled four-phonon processes, after a fit of force constants to given forces (6 atoms, 1,805 three-phonon q-points): 3.1 min on 16 vCPUs (AMD EPYC).", "Together these used 5.2 vCPU-hours."]}}